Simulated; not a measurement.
{"formula": "In2BP3O12", "space_group": "P6_3/m", "property": "relaxed structure and ground state", "method": {"name": "r²SCAN0", "program": "dft", "in_general": "The crystal is relaxed with density functional theory in a plane-wave PAW code, using r²SCAN0, a hybrid of r²SCAN with a quarter of exact exchange, with spin. DFT starts from a learned potential's guess (PET-MAD or PET-OMat) where that lies near the starting structure, and from the starting structure too where the guess goes far. A few collinear magnetic orders are tried wherever a moment survives, and the relaxation keeps the starting symmetry unless such an order lowers it. All this is at 0 K, for perfectly ordered crystals, without zero-point energy, spin–orbit coupling, a Hubbard U or long-range dispersion forces. Here r²SCAN relaxes each crystal first and searches its magnetic orders. r²SCAN0 then relaxes it again on a coarser k-mesh, and its energy is corrected to the usual mesh by the change that r²SCAN shows between the two. In HSE06, where we tested it, that leaves an error of about 2 meV per atom in an insulator, and up to 20 in a metal. Where both functionals give a crystal no moments and a gap of over 0.15 eV, and r²SCAN shows that the coarser mesh displaces its structure, that is corrected in the same way."}, "values": {"volume_Å3_per_atom": 12.49, "density_g_per_cm3": 3.88, "formation_energy_eV_per_atom": -2.385, "band_gap_eV": 7.45, "least_direct_gap_eV": 7.45, "magnetic_order": "none"}, "structure": {"cell": {"a": 8.182, "c": 7.757}, "sites": [["In", "4f", "1/3", "2/3", 0.0449], ["B", "2a", 0, 0, 0.25], ["P", "6h", 0.3504, 0.0411, 0.25], ["O", "6h", 0.0583, 0.1866, 0.25], ["O", "6h", 0.1262, 0.5118, 0.25], ["O", "12i", 0.1534, 0.7319, 0.5873]], "relaxed_in": "r²SCAN0", "starting_structure": "a measured one from the Crystallography Open Database", "before_relaxation": {"space_group": "P6_3/m", "cell": {"a": 8.17, "c": 7.737}, "sites": [["In", "4f", "1/3", "2/3", 0.0442], ["B", "2a", 0, 0, 0.25], ["P", "6h", 0.3506, 0.0417, 0.25], ["O", "6h", 0.0611, 0.188, 0.25], ["O", "6h", 0.1251, 0.5137, 0.25], ["O", "12i", 0.1539, 0.7338, 0.5866]]}}, "measured": ["Measured at an unlisted temperature: a = 8.170 Å and c = 7.737 Å (Zhang et al., Journal of Solid State Chemistry, 2010; COD 1563587). The relaxed volume is 0.6% larger. In the measured cell, the relaxed fractional coordinates put every atom within 0.03 Å of its measured place."], "notes_on_the_results": {"notes": ["Relaxed In₂BP₃O₁₂: space group P6_3/m, 36 atoms in the primitive cell, 12.49 Å³ per atom, 3.88 g/cm³", "Neighbours: In has 6 O (3 at 2.07 and 3 at 2.20 Å) [InO₆ octahedron, angles 74 to 98°]. B has 3 O at 1.35 Å. P has 4 O (2 at 1.50, 1 at 1.53 and 1 at 1.58 Å). O1 has 1 B at 1.35 Å and 1 P at 1.58 Å (B–O–P 136°). O2 has 1 P at 1.53 Å and 2 In at 2.20 Å. O3 has 1 P at 1.50 Å and 1 In at 2.07 Å (P–O–In 143°). The shortest In–In distance is 3.18 Å.", "Formation energy: −2.385 eV per atom, from tetragonal In (space group I4/mmm), α-rhombohedral B (space group R-3m), black P (space group Cmce; measured enthalpies usually start from red P or else from white P, which lies higher) and O₂ molecules.", "Magnetism: no moments.", "r²SCAN had relaxed the crystal to 12.63 Å³ per atom.", "Band gap (r²SCAN0): 7.45 eV, direct, at Γ. On this structure r²SCAN's gap is 5.06 eV, and direct."]}, "run_times": {"this_calculation": ["The learned potential PET-MAD, first guess at the structure, which DFT may not use (36 atoms): 11 s on 4 vCPUs (AMD EPYC).", "r²SCAN single point, 2 runs (36 atoms): 7 s (2×2×2 k-mesh) and 20 s (3×3×3 k-mesh, spin-polarised) on 4 vCPUs (AMD EPYC).", "r²SCAN single point, 2 runs (36 atoms, 5×5×5 k-mesh): 8 to 13 s each on 16 vCPUs (AMD EPYC).", "r²SCAN relaxation (36 atoms, 3×3×3 k-mesh, 6 steps): 10 s on 16 vCPUs (AMD EPYC).", "r²SCAN0 relaxation (36 atoms, 2×2×2 k-mesh, 6 steps): 31 s on 16 vCPUs (AMD EPYC).", "r²SCAN single point with band energies (36 atoms, 3×3×3 k-mesh, bands at 48 k-points): 23 s on 16 vCPUs (AMD EPYC).", "r²SCAN single point with band energies (36 atoms, 3×3×3 k-mesh, bands at 3 k-points): 7 s on 4 vCPUs (AMD EPYC).", "r²SCAN0 single point (36 atoms, 3×3×3 k-mesh): 21 s on 16 vCPUs (AMD EPYC).", "Together these used 31 vCPU-minutes."]}}